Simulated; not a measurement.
{"formula": "Ba3Nb2O8", "space_group": "R-3m", "property": "point defect", "of": {"defect": "O vacancy", "site_is_one_of": [["O", "6c", 0, 0, 0.3196], ["O", "18h", 0.1663, 0.8337, 0.5655]]}, "method": {"name": "r²SCAN supercell at one k-point, searched from several starting structures in PBEsol, corrected for its size, and set against HSE06's band edges", "program": "VASP 6.6.1, with our DFT code for the band edges and the permittivity, and pydefect 0.10.1 for the correction", "known_error": "Seven anion vacancies' levels were 0.6 eV from measured ones on average; formation energies were 0.5 eV off for Schottky and Frenkel pairs, nearly all in halides, and a like calculation of neutral oxygen vacancies was 0.8 eV off."}, "notes": ["The remaining notes are on the crystal's structure and ground state.", "In a wide-gap oxide of Ti, V, Nb, Ta, Mo or W, the gap in r²SCAN is typically 0 to 15% below the measured edge of absorption, by our tests."], "caution": "Some of these results are doubtful; see the notes after them.", "values": {"stable_charges": null, "transition_levels": null, "formation_energy_with_fermi_level_at_valence_band_top_eV": null, "formation_energy_with_fermi_level_in_mid_gap_eV": null}, "structure": {"cell": {"a": 6.06, "c": 21.367}, "sites": [["Ba", "3a", 0, 0, 0], ["Ba", "6c", 0, 0, 0.1993], ["Nb", "6c", 0, 0, 0.4055], ["O", "6c", 0, 0, 0.3196], ["O", "18h", 0.1663, 0.8337, 0.5655]], "relaxed_in": "r²SCAN", "starting_structure": "a measured one from the Crystallography Open Database"}, "ground_state": {"method": "r²SCAN", "program": "our DFT code", "energy_above_hull_meV_per_atom": 24, "magnetic_order": "none"}, "notes_on_the_results": {"notes": ["By its imaginary polar vibration the perfect crystal would distort at 0 K, and these numbers are for the undistorted form.", "Charges from +2 to −4 were calculated, in a supercell of 52 atoms whose images lie 10.0 Å apart. There, at one mean-value k-point, away from Γ, VASP relaxed 13 defect structures with PBEsol, and then, with r²SCAN, the best at each charge that the defect held. A relaxation stops, often at its first step in the second functional, once it is predicted to gain under 4 meV more in the first or 8 meV in the second, and that gain is counted. One that runs out of steps may have up to 50 meV left. The size correction (after Kumagai and Oba) uses a static permittivity taken as 10 to 63 by axis. In our DFT code's perturbation theory with r²SCAN a polar vibration is imaginary, at 23i cm⁻¹, so the crystal has no static permittivity of its own, and that vibration is taken as real and very soft.", "The band edges are HSE06's, by our DFT code, 6.1 eV apart. Aligned by the mean electrostatic potential, HSE06's valence-band top lies 0.74 eV below r²SCAN's, and its conduction-band bottom 0.11 eV above r²SCAN's, whose gap is 5.29 eV with the supercell's settings. Unless it is said below, a deep level stays put while those edges move, so its depth changes by that edge's shift.", "The defect's levels aren't settled, since at a charge of +2, −3 and −4 the whole cell rearranged. Started from the same rearrangement, the perfect supercell falls by 0.14 eV in PBEsol, so at the search's rough settings the crystal itself isn't stable.", "The study goes on without counting those runs of the defect, so none of the numbers below is settled. That leaves no calculated state at a charge of +2, −3 and −4, though one there may be stable. It may lie far lower, so any formation energy below may be far too high, and any charge beyond those that were calculated is a guess. As the Fermi level rises through the gap, the defect's charge goes from +1 to 0, then −1, then −2. (+1/0) lies 3.79 eV above the valence-band top and 2.35 eV below the conduction-band bottom. (0/−1) lies 5.43 eV above the valence-band top and 0.71 eV below the conduction-band bottom. (−1/−2) lies 5.69 eV above the valence-band top and 0.45 eV below the conduction-band bottom.", "At a charge of +1, with one unpaired electron and 78% of the atoms' spin on one Nb, its nearest Nb (at first 1.84 Å away) moves about 0.05 Å inwards. At a charge of 0, its nearest Nb (at first 1.84 Å away) moves about 0.05 Å outwards. At a charge of −1, with one unpaired electron and 52% of the atoms' spin on one Nb, its nearest Nb (at first 1.84 Å away) moves by under 0.05 Å on average. At a charge of −2, its nearest Nb (at first 1.84 Å away) moves about 0.05 Å inwards.", "Formation energy, not settled: 0.64 eV with the Fermi level in mid-gap (−2.43 eV at the valence-band top and 0.19 eV at the conduction-band bottom), under the conditions of growth that favour the defect most, with a chemical potential, counted from the element at 0 K, of −4.42 eV for O, in equilibrium with solid Ba₄Nb₂O₉ from the Materials Project and solid Ba₇Nb₆O₂₁ (structure by analogy). Under the conditions that favour it least, it costs 3.32 eV more. Where the energy is below zero, the defect would form until it had moved the Fermi level. These energies put the crystal 24 meV per atom above its competing phases of other formulas, which is within the functional's error, so it is taken as level with them, which narrows the chemical potentials' range or fixes them.", "At a charge of 0 the defect can capture a hole from the valence-band top, which frees 3.79 eV. Its luminescence isn't settled, since its levels aren't, so these numbers are only for information. The atoms then move, by 3.4 amu^½ Å in mass-weighted distance, and give 0.75 eV to phonons, so the emission peaks at 3.03 eV. Of that relaxation, 0.45 eV is the correction for the cell's size, mostly for the ions' polarisation beyond it. The motion and its forces are only those within the cell. By the forces that set off that motion, the phonons' mean energy is 50 meV, and so the Huang–Rhys factor is 15. That makes the band 0.46 eV wide at half its height in the cold, and 0.53 eV at 300 K. The two states' parabolas cross 3.1 eV up, which is the classical barrier to capture without light. Any error in HSE06's gap passes into these energies.", "At a charge of +2, −3 and −4 at least one starting structure didn't settle, or rearranged the whole cell, and is left out. It didn't settle on every site, so a lower one may have been missed.", "These further numbers aren't settled. States at a charge of +2, −3 and −4 aren't counted, since the whole cell rearranged. If they are counted, then by r²SCAN's own states, at +2, +1, 0, −1, −2, −3 and −4, (+2/0) lies 2.18 eV below the conduction-band bottom, (0/−4) lies 0.83 eV below the conduction-band bottom and the uncounted state at a charge of −3 misses being stable by 0.20 eV. A rearranged cell's energy may include the 0.14 eV that the perfect supercell gains too. The formation energy in mid-gap is then −0.43 eV, under the conditions of growth that favour the defect most."]}, "run_times": {"this_property": ["Our DFT code, r²SCAN single point (13 atoms, 50 k-points): 8 s on 4 vCPUs (AMD EPYC).", "Our DFT code, HSE06 single point with band energies (13 atoms, 25 k-points, bands at 5 k-points): 47 s on 16 vCPUs (AMD EPYC).", "Our DFT code, r²SCAN single point with band energies (13 atoms, 108 k-points, bands at 4 k-points): 7 s on 4 vCPUs (AMD EPYC).", "Our DFT code, r²SCAN DFPT Γ-point phonons, permittivity and Born charges with their ground state (13 atoms, 50 k-points, 50-point k-mesh for the density and further k-points of its own for the field's response): 22 s on 16 vCPUs (AMD EPYC).", "pydefect, finite-size charge corrections, 20 runs: 2 to 4 s each on 4 vCPUs, summing to 60 s.", "Its runs, timed or not, include those on the perfect crystal, and any on an element, but not those behind its hull of competing phases."]}}